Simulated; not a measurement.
{"formula": "La4RhZn3", "space_group": "P4/mmm", "property": "electric field gradients and quadrupole couplings", "method": {"name": "r²SCAN", "program": "dft", "known_error": "In our tests on 74 crystals, 83 quadrupole couplings of various elements lay typically 10% from the measured ones, and within 25% four times in five, though small ones can be far off."}, "caution": "Some of these results are doubtful; see the notes after them.", "structure": {"cell": {"a": 3.721, "c": 14.784}, "sites": [["La", "2g", 0, 0, 0.1121], ["La", "2g", 0, 0, 0.3729], ["Rh", "1c", 0.5, 0.5, 0], ["Zn", "1d", 0.5, 0.5, 0.5], ["Zn", "2h", 0.5, 0.5, 0.2467]], "relaxed_in": "r²SCAN", "starting_structure": "a calculated one from the Alexandria database"}, "values": {"sites": null}, "ground_state": {"method": "r²SCAN", "program": "dft", "energy_above_hull_meV_per_atom": 51, "magnetic_order": "none"}, "notes_on_the_results": {"notes": ["The gradients are for atoms at rest. Vzz is the tensor's principal value of largest size, in 10²¹ V/m², and η its asymmetry. C_Q is the size of eQVzz/h, for ¹³⁹La, which has spin 7/2 and Q = +206 mb (Stone, IAEA, INDC(NDS)-0833, 2021). A site's number counts its element's sites in the structure's order. None is given as a value, since a gradient at La didn't settle.", "At La1, Vzz = +3.45 along c (towards a neighbouring La) and η = 0, so ¹³⁹La has C_Q = 17.2 MHz and its highest NQR line at 3.68 MHz.", "The gradient at La2 didn't settle, since its Vzz of about +0.12 changes by 0.05 on a coarser mesh of k-points.", "Vzz at other sites: Rh −1.88, Zn1 +0.13, Zn2 +0.54. Vzz at Zn1 is unsure, since it changes much with the k-points.", "At another element's site that isn't called unsure, a coarser mesh of k-points may change the gradient by up to a quarter, or by 0.04 × 10²¹ V/m² where it is small."]}, "run_times": {"this_property": ["r²SCAN single point with electric field gradients (8 atoms, 1,936 k-points): 16 s on 16 vCPUs (AMD EPYC).", "r²SCAN single point with electric field gradients (8 atoms, 864 k-points): 24 s on 4 vCPUs (AMD EPYC).", "Together these used 5.9 vCPU-minutes."]}}